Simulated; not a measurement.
{"formula": "Cs3BeF5", "space_group": "I4/mcm", "property": "band gap", "method": {"name": "HSE06, without phonons or spin–orbit coupling, but for the values that name the coupling", "program": "dft"}, "values": {"band_gap_eV": 8.04, "gap_type": "direct", "valence_top_at": "Γ", "conduction_bottom_at": "Γ", "least_direct_gap_eV": 8.04, "band_gap_with_spin_orbit_eV": 8.02}, "structure": {"cell": {"a": 7.917, "c": 11.77}, "sites": [["Cs", "4a", 0, 0, 0.25], ["Cs", "8h", 0.1804, 0.6804, 0], ["Be", "4b", 0, 0.5, 0.25], ["F", "4c", 0, 0, 0], ["F", "16l", 0.1135, 0.6135, 0.3272]], "relaxed_in": "r²SCAN", "starting_structure": "a calculated one from the Alexandria database"}, "ground_state": {"method": "r²SCAN", "program": "dft", "energy_above_hull_meV_per_atom": 0, "band_gap_eV": 6.93, "magnetic_order": "none"}, "notes_on_the_results": {"notes": ["The gap with spin–orbit coupling is HSE06's, less the 0.02 eV that the coupling takes from the gap in r²SCAN on this structure."], "on_the_method": {"known_error": "In our tests on 19 halides to which it gave over 6 eV, HSE06 was 2 eV narrower than the measured gap on average."}}, "run_times": {"this_property": ["HSE06 single point with band energies (18 atoms, 16 k-points, bands at 3 k-points): 14 s on 16 vCPUs (Intel Xeon).", "r²SCAN+SOC single point with band energies (18 atoms, 3×3×3 k-mesh, with a search for the band edges over many further k-points): 9 s on 16 vCPUs (AMD EPYC).", "Together these used 6.1 vCPU-minutes.", "Of these, the runs added for a study of the band edges with spin–orbit coupling (methods run: r²SCAN+SOC) used 2.4 vCPU-minutes.", "A calculation may also rest on runs that weren't added for it."]}}